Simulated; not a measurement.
{"step": "Si–H + H on an anion → bare Si + H₂, in a cell of charge +1", "site": "a dangling bond on Si, backed by two Ge and one O", "place": "0.4 Å into the Si₀.₇₅Ge₀.₂₅ from interface 4, the lower (001) face of Si₀.₇₅Ge₀.₂₅ under SiO₂", "stack": "HfO₂/SiO₂ on Si₀.₇₅Ge₀.₂₅(001)", "series": ["H that takes the H off one passivated site (at H114, a dangling bond on Si, backed by two Ge and one O) in a stack of HfO₂/SiO₂ on Si₀.₇₅Ge₀.₂₅(001), by that H", "the step X–H + H on an anion → bare X + H₂, in a cell of charge +1 (X is the site's own atom), at the dangling bonds in a stack of HfO₂/SiO₂ on Si₀.₇₅Ge₀.₂₅(001)", "X–H + H on an anion → bare X + H₂, in a cell of charge +1 (X is the site's own atom), at the dangling bond that H114 leaves in a stack of HfO₂/SiO₂ on Si(001), and in stacks of the same bonding, by the channel's share of Ge"], "model": "The clean cell has 289 atoms and is 10.9 × 10.9 Å in the plane. It repeats 16 Å of Si₀.₇₅Ge₀.₂₅, 6 Å of amorphous SiO₂, 10 Å of amorphous HfO₂ and 6 Å of amorphous SiO₂, with no vacuum. The cell is a periodic stack of 16 Å of Si₀.₇₅Ge₀.₂₅(001), at Si's r²SCAN lattice in the plane, and 10 Å of amorphous HfO₂, of about 9.5 g/cm³, with 6 Å of amorphous SiO₂ between them on each side. The alloy is ordered, and its outermost plane on each face is all Si. The channel's two faces have 24 Si–O and 4 Si–H bonds, and 2 Si–Si between their own atoms. The film has just enough oxygen to close every shell. The learned potentials NEP89 and PET-MAD melted the film and cooled it over about 160 ps, with restraints that kept the faces' chosen bonds, the layers and a small dipole, and kept it from crystallising. It was chosen from several such quenches for a clean gap and a weak field in the channel, in r²SCAN, as HfO₂/SiO₂ on Si(001), whose elements were then changed. r²SCAN made and undid 12 defects in it, to let it settle, and relaxed its atoms and its period. A real interface has many local structures, and this is only one model.", "method": "Plane-wave PAW DFT in our DFT code, with waves that fade out about a cutoff of 510 eV and end at 561, the one k-point (¼, ¼, ¼) and 0.01 eV of Gaussian smearing. A model of springs sketched routes for this step, with its possible partners and the sides from which they meet. A learned potential followed those, and proposed 3 routes. The meta-GGA r²SCAN took a single point at each one's top, and relaxed the ends of each, with all atoms free in a fixed lattice. It ran a climbing-image nudged elastic band of five inner images on 1 of them. The screened hybrid HSE06 then relaxed that route's ends and band again. The values in the double range-separated hybrid HISS are single points on HSE06's structures. A charge's periodic images are removed by this study's own solution of Komsa and Pasquarello's model for layered dielectrics. A band edge is the bulk's in the same functional, lined up by the potential in its layer. Every functional's start, top and end were solved with a search for lower electronic states. This is one step at one site of one model, and another mechanism can be lower. The energies have no vibrations, tunnelling or temperature.", "known_errors": "Against 10 measured activation energies of H₂'s reaction with dangling bonds and of the H's loss, with zero-point terms, HSE06 was 0.35 eV off on average (16% of their size). That missed our marks, but beat predicting no change between like cases. The others' mean misses were: HISS 0.36 eV (17%), r²SCAN 0.39 eV (18%). At the Si and Ge of a channel, its barriers counted from H₂ in the gas were on average 0.33 eV too low (21%), and its energies to free an H atom 0.48 eV too high (18%). Some of the measured barriers count from H₂ dissolved in the oxide, which could move that first error by 0.1 eV (6%) either way. Those are all in Si, SiGe, SiC or SiO₂, and no other material's, passivant's or step's energy was checked. This stack's HSE06 barrier for holes from amorphous HfO₂ into amorphous SiO₂, as a mean over its interfaces, is 0.54 eV (53%) under the median of 2 laboratories' measurements. In 162 cases drawn at random, a wider search from another seed found a top over 0.1 eV lower in r²SCAN for 11, by up to 1.05 eV (65% of its barrier). In 124 cases, VASP's r²SCAN barrier on the same structures differed by 0.01 eV on average (0.9%). A site alone was relaxed once from the clean stack's structure, with no search for lower forms. ", "notes": ["In r²SCAN another route's start, with the reactants placed otherwise, lies 0.95 eV under this one's, so the barrier from there is that much higher."], "conventions": "The reaction energy is the end's less the start's. Each is this route's own local minimum, with the reactants or the products side by side, and their lowest form can lie well under it. Atoms keep their numbers in the clean stack, but for added ones and the site's own H, which follow those, and z runs across the layers. Each near atom is given in one periodic image, so a bond may cross the cell's edge. An IAO charge is an atom's charge in our DFT code's intrinsic atomic orbitals. This thin cell's gap is wider than the bulk's, so it can hold a carrier on atoms that it would leave in a thick layer.", "bonds_in_HSE06": {"broken": ["Si4–H290", "O115–H291"], "formed": ["H290–H291"]}, "barrier_eV": {"HSE06": 0.88, "HISS": 1.04, "r²SCAN": 0.74}, "reverse_barrier_eV": {"HSE06": 0.58, "HISS": 0.69, "r²SCAN": 0.61}, "reaction_energy_eV": {"HSE06": 0.3, "HISS": 0.35, "r²SCAN": 0.13}, "eV over the neutral dangling bond alone, H₂ in the gas and a hole at the valence edge of Si₀.₇₅Ge₀.₂₅": {"start": {"HSE06": -0.39, "HISS": -0.58, "r²SCAN": -0.04}, "top": {"HSE06": 0.49, "HISS": 0.46, "r²SCAN": 0.69}, "end": {"HSE06": -0.09, "HISS": -0.23, "r²SCAN": 0.08}}, "agreement_of_the_functionals": {"spread_of_the_barrier": "0.30 eV, or 34% of HSE06's barrier", "all_give_the_reaction_energy_one_sign": true}, "paths": {"HSE06": {"distance_along_it_angstrom": [0.0, 1.21, 2.38, 3.62, 5.08, 6.42, 7.66], "uncorrected_energy_eV": [0.0, 0.09, 0.91, 0.5, 0.45, 0.44, 0.4], "lengths_angstrom": {"Si4–H290": [1.49, 1.5, 1.78, 2.32, 2.66, 3.36, 4.04], "O115–H291": [0.98, 0.97, 1.39, 2.33, 3.05, 3.6, 4.24], "H290–H291": [3.29, 2.17, 0.93, 0.76, 0.75, 0.75, 0.75]}}, "r²SCAN": {"distance_along_it_angstrom": [0.0, 1.25, 2.37, 3.56, 5.17, 6.32, 7.64], "uncorrected_energy_eV": [0.0, 0.1, 0.76, 0.41, 0.31, 0.29, 0.23], "lengths_angstrom": {"Si4–H290": [1.49, 1.51, 1.77, 2.32, 2.75, 3.32, 4.04], "O115–H291": [0.98, 0.97, 1.38, 2.25, 3.03, 3.58, 4.27], "H290–H291": [3.3, 2.14, 0.94, 0.75, 0.75, 0.75, 0.75]}}}, "hydrogen's_vibrations_in_r²SCAN": {"moving_atoms_with_all_others_held": ["H290", "H291"], "harmonic_modes_per_cm": {"start": [510, 640, 739, 1135, 2125, 3426], "top": ["449i", 490, 861, 1056, 1258, 1690], "end": [217, 261, 311, 376, 750, 4264]}, "zero_point_energy_to_add_eV": {"barrier": {"H": -0.2, "D": -0.141}, "reverse_barrier": {"H": -0.051, "D": -0.036}, "reaction_energy": {"H": -0.148, "D": -0.105}}}, "rates": {"about": "Estimates as (kT/h) exp(−barrier/kT), with any zero-point term above, and with no entropy or tunnelling. They are for atoms that already lie as at that end, so the supply of a reactant isn't in them. A barrier under 0.15 eV has none, nor has a path with no top between its ends, or an end that is held or that lies over a dip. The isotope ratio is from the harmonic partition functions of the modes above. An error of 0.1 eV is a factor of 18 at 125 °C, and of 6 at 400 °C.", "forward at 125 °C": {"log10_per_second": {"HSE06": 4.3, "HISS": 2.3, "r²SCAN": 6.1}, "spread_in_decades": 3.8, "rate_over_that_with_D_for_every_moving_H": 6.0}, "forward at 400 °C": {"log10_per_second": {"HSE06": 8.1, "HISS": 6.9, "r²SCAN": 9.1}, "spread_in_decades": 2.2, "rate_over_that_with_D_for_every_moving_H": 3.0}, "reverse at 125 °C": {"log10_per_second": {"HSE06": 6.2, "HISS": 4.8, "r²SCAN": 5.8}, "spread_in_decades": 1.4, "rate_over_that_with_D_for_every_moving_H": 2.9}, "reverse at 400 °C": {"log10_per_second": {"HSE06": 9.2, "HISS": 8.4, "r²SCAN": 9.0}, "spread_in_decades": 0.8, "rate_over_that_with_D_for_every_moving_H": 2.4}}, "electrons_in_HSE06": {"gap of Si₀.₇₅Ge₀.₂₅, eV": 0.91, "start": {"iao_charges": {"H290": -0.12, "H291": 0.44, "Si4": 0.73, "O115": -0.72}}, "top": {"iao_charges": {"H290": -0.16, "H291": 0.25, "Si4": 0.85, "O115": -0.8}, "localised orbitals over the valence edge of Si₀.₇₅Ge₀.₂₅": [{"eV": 1.04, "spin": "both", "filling": 0.0, "largest_shares": {"Si4": 0.09, "Si5": 0.08, "H291": 0.05, "H290": 0.04}}]}, "end": {"iao_charges": {"H290": 0.02, "H291": 0.03, "Si4": 0.86, "O115": -0.9}, "localised orbitals over the valence edge of Si₀.₇₅Ge₀.₂₅": [{"eV": 0.46, "spin": "both", "filling": 0.0, "largest_shares": {"Si4": 0.44}}]}}, "ends_in_HSE06": {"start": [{"atom": "H290", "bonds_angstrom": {"Si4": 1.489}}, {"atom": "H291", "bonds_angstrom": {"O115": 0.975}}, {"atom": "Si4", "bonds_angstrom": {"H290": 1.489, "O110": 1.63, "Ge10": 2.354, "Ge15": 2.362}, "bond_angles_degrees": [103.9, 105.3, 108.9, 111.7, 112.1, 114.2]}, {"atom": "O115", "bonds_angstrom": {"H291": 0.975, "Si185": 1.736, "Si5": 1.83}, "bond_angles_degrees": [108.6, 110.7, 132.9]}], "end": [{"atom": "H290", "bonds_angstrom": {"H291": 0.754}}, {"atom": "H291", "bonds_angstrom": {"H290": 0.754}}, {"atom": "Si4", "bonds_angstrom": {"O110": 1.595, "Ge10": 2.303, "Ge15": 2.321}, "bond_angles_degrees": [111.2, 112.0, 127.9]}, {"atom": "O115", "bonds_angstrom": {"Si185": 1.614, "Si5": 1.638}, "bond_angles_degrees": [139.0]}]}, "near_atoms_in_HSE06_angstrom": {"start": {"H291": [1.93, 0.21, -0.46], "H290": [-1.12, -0.98, -0.22], "O115": [1.35, 0.99, -0.33], "Si185": [0.89, 1.61, -1.88], "Si4": [-1.79, -1.56, 0.98], "Si5": [1.7, 1.78, 1.28], "O152": [-0.68, 1.92, -1.73], "O199": [1.37, 0.38, -2.77], "Si14": [2.66, -0.04, 2.37], "Si13": [-0.21, 2.71, 2.29], "Ge15": [-0.28, -2.78, 2.33], "O110": [-2.9, -2.65, 0.49], "Ge10": [-3.03, -0.01, 2.24], "O108": [2.45, -2.82, 0.84], "O161": [1.91, 2.84, -2.01], "Si8": [3.62, -1.69, 0.9], "O118": [3.78, -1.31, -0.71], "O177": [2.32, -3.1, -2.07], "Si6": [3.32, 3.53, 1.2], "Si154": [3.81, -2.41, -1.96], "O134": [0.53, -0.61, -4.99], "O155": [-3.51, -2.94, -2.5], "O267": [-2.68, 1.44, -4.41], "Si3": [-3.86, -3.88, 0.97], "H116": [3.76, 3.9, -0.15], "O192": [-0.42, -2.98, -4.57], "Si19": [-4.34, -1.43, 3.67], "Si166": [0.78, -2.16, -5.39], "Hf266": [-2.87, -2.61, -4.37], "O187": [-3.72, -0.73, -4.61]}, "top, those over 0.1 Å from the start": {"H291": [0.0, 0.0, 0.0], "H290": [-0.68, -0.63, 0.12], "O115": [0.98, 0.96, -0.23], "Si185": [0.83, 1.53, -1.8], "Si4": [-1.73, -1.53, 1.24], "Si5": [1.61, 1.71, 1.19], "O152": [-0.76, 1.87, -1.84], "Ge15": [-0.17, -2.81, 2.42], "O110": [-2.74, -2.55, 0.5], "Ge10": [-3.04, 0.08, 2.3], "O161": [1.9, 2.73, -1.94], "O118": [3.88, -1.37, -0.73], "Si3": [-3.75, -3.8, 0.94]}, "end, those over 0.1 Å from the start": {"H291": [-1.25, -0.99, -3.05], "H290": [-1.76, -1.24, -2.55], "O115": [1.18, 1.08, -0.26], "Si185": [0.88, 1.56, -1.77], "Si4": [-1.95, -1.68, 1.46], "Si5": [1.63, 1.73, 1.17], "O152": [-0.73, 1.88, -1.81], "Ge15": [-0.19, -2.83, 2.43], "O110": [-2.91, -2.64, 0.63], "Ge10": [-3.1, 0.12, 2.31], "O118": [3.89, -1.38, -0.7]}}, "run_times": ["r²SCAN relaxation in our DFT code (289 atoms): 197 s on 16 vCPUs (AMD EPYC).", "r²SCAN single point with a search for lower states in our DFT code, 5 runs (288 to 290 atoms): 235 to 573 s each on 32 vCPUs (AMD EPYC, Intel Xeon).", "sketches of the reaction's routes from a model of springs: 2 s on 2 vCPUs (AMD EPYC).", "searches for saddles and their ends with a learned potential, and not DFT (290 atoms): 57 s on one shared H100.", "r²SCAN single point in our DFT code, 3 runs (290 atoms): 73 to 131 s each on 16 vCPUs (AMD EPYC, Intel Xeon).", "r²SCAN relaxation of a reaction's end in our DFT code, 6 runs (290 atoms): 148 to 610 s each on 16 vCPUs (AMD EPYC, Intel Xeon).", "r²SCAN elastic band in our DFT code (290 atoms): 979 s on 32 vCPUs (AMD EPYC).", "r²SCAN relaxation of a reaction's end in our DFT code (288 atoms): 281 s on 32 vCPUs (Intel Xeon).", "HSE06 relaxation in our DFT code (289 atoms): 642 s on 32 vCPUs (AMD EPYC).", "HSE06 single point with a search for lower states in our DFT code, 5 runs (288 to 290 atoms): 63 to 87 s each on one H200.", "HSE06 relaxation of a reaction's end in our DFT code, 3 runs (288 to 290 atoms): 19 to 38 s each on one H200.", "HSE06 elastic band in our DFT code (290 atoms): 192 s on one H200.", "HISS single point with a search for lower states in our DFT code, 4 runs (288 to 290 atoms): 79 to 95 s each on one H200.", "HISS single point with a search for lower states in our DFT code (289 atoms): 105 s on one H100.", "r²SCAN displacements of hydrogen in our DFT code, 3 runs (290 atoms): 573 to 1,046 s each on 16 vCPUs (AMD EPYC, Intel Xeon)."]}